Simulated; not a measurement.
{"formula": "YTi2In4", "space_group": "I4/mmm", "property": "altermagnetism and spin splitting", "method": {"name": "r²SCAN", "program": "dft", "known_error": "Its classing of a given order agreed with a second analysis for all 137 antiferromagnets in our tests, so it is as sure as the calculated order and structure."}, "notes": ["The remaining notes are on the crystal's structure and ground state.", "r²SCAN can give a metal moments that are too large, or that the real one lacks, and can choose the wrong order."], "structure": {"cell": {"a": 7.263, "c": 5.829}, "sites": [["Y", "2a", 0, 0, 0], ["Ti", "4d", 0, 0.5, 0.25], ["In", "8h", 0.2991, 0.2991, 0]], "relaxed_in": "r²SCAN", "starting_structure": "a calculated one from the Alexandria database"}, "values": {"is_altermagnet": false, "largest_spin_moment_within_a_sphere_μB": 0.97}, "ground_state": {"method": "r²SCAN", "program": "dft", "energy_above_hull_meV_per_atom": 11, "magnetic_order": "antiferromagnetic"}, "notes_on_the_results": {"notes": ["In the calculated order, spins are parallel out to 2.91 Å, and opposed in all of the Ti–Ti pairs at 5.14 Å and in none at 5.83 Å. The real crystal's pattern can be another.", "It isn't an altermagnet, since a translation takes one spin's atoms to the other's, which makes the two spins' bands the same at every k-point. None of the orders that were searched is one."]}}